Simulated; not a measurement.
{"formula": "BaMnPF", "space_group": "P4/nmm", "property": "infrared spectrum", "method": {"name": "r²SCAN, from the harmonic vibrations at Γ and the Born charges, with those charges from Berry phases, and with the electronic permittivity in HSE06", "program": "dft", "known_error": "In our tests of r²SCAN on 200 measured infrared and Raman lines of 41 crystals, half of the frequencies were within 1.6% and nine in ten within 7%, soft ones worst, but no intensity was compared with a measurement; none of those tests was on a magnet."}, "notes": ["In our tests HSE06's electronic permittivity was 5% below the measured one in MnO, and 7 to 25% below PBEsol+U's in four oxides.", "By symmetry, the optical modes are 2A1g + 2B1g + 4Eg, seen in Raman spectra alone; and 3A2u + 3Eu, seen in infrared spectra alone.", "The lines are at their harmonic, transverse frequencies. Stability away from Γ wasn't calculated. Intensities are areas, averaged over directions and for a mole of the formula as it's written. A relative one has the largest as 100, and is null where symmetry forbids the line. Brackets give the direction of the field that is absorbed. Only the main shares of the kinetic energy are given. A line with no motion named may still stretch bonds.", "The remaining notes are on the crystal's structure and ground state.", "r²SCAN can choose the wrong magnetic order, or give one to a crystal that really has none."], "caution": "The crystal's structure or ground state is in some doubt; see the notes after the results.", "structure": {"origin_choice": 2, "cell": {"a": 4.166, "c": 9.523}, "sites": [["Ba", "2c", 0.25, 0.25, 0.3329], ["Mn", "2a", 0.75, 0.25, 0], ["P", "2c", 0.25, 0.25, 0.8593], ["F", "2b", 0.75, 0.25, 0.5]], "relaxed_in": "r²SCAN", "starting_structure": "a measured one from the Crystallography Open Database"}, "values": {"infrared_active_lines": 6, "strongest_line_cm-1": 273, "its_intensity_km_per_mol": 558, "total_intensity_km_per_mol": 1335, "highest_polar_longitudinal_frequency_cm-1": 365, "lines": [{"frequency_cm-1": 76, "symmetry": "Eu (⊥ c)", "relative_intensity": 7, "raman_active": false, "kinetic_energy": "Mn 46%, Ba 31%, P 19%"}, {"frequency_cm-1": 83, "symmetry": "Eg", "relative_intensity": null, "raman_active": true, "kinetic_energy": "Ba 98%"}, {"frequency_cm-1": 108, "symmetry": "A2u (∥ c)", "relative_intensity": 10, "raman_active": false, "kinetic_energy": "Mn 40%, Ba 36%, P 23%"}, {"frequency_cm-1": 143, "symmetry": "A1g", "relative_intensity": null, "raman_active": true, "kinetic_energy": "Ba 97%"}, {"frequency_cm-1": 159, "symmetry": "Eg", "relative_intensity": null, "raman_active": true, "kinetic_energy": "Mn 70%, P 30%"}, {"frequency_cm-1": 166, "symmetry": "B1g", "relative_intensity": null, "raman_active": true, "kinetic_energy": "Mn 100%"}, {"frequency_cm-1": 208, "symmetry": "Eu (⊥ c)", "relative_intensity": 51, "raman_active": false, "kinetic_energy": "F 88%", "motion": "stretches Ba–F"}, {"frequency_cm-1": 209, "symmetry": "B1g", "relative_intensity": null, "raman_active": true, "kinetic_energy": "F 100%", "motion": "stretches Ba–F"}, {"frequency_cm-1": 259, "symmetry": "A2u (∥ c)", "relative_intensity": 67, "raman_active": false, "kinetic_energy": "F 66%, Mn 16%", "motion": "stretches Ba–F"}, {"frequency_cm-1": 267, "symmetry": "A1g", "relative_intensity": null, "raman_active": true, "kinetic_energy": "P 97%", "motion": "stretches Mn–P"}, {"frequency_cm-1": 269, "symmetry": "Eg", "relative_intensity": null, "raman_active": true, "kinetic_energy": "P 67%, Mn 29%", "motion": "stretches Mn–P"}, {"frequency_cm-1": 271, "symmetry": "Eg", "relative_intensity": null, "raman_active": true, "kinetic_energy": "F 94%", "motion": "stretches Ba–F"}, {"frequency_cm-1": 273, "symmetry": "Eu (⊥ c)", "relative_intensity": 100, "raman_active": false, "kinetic_energy": "P 69%, Mn 31%", "motion": "stretches Mn–P"}, {"frequency_cm-1": 319, "symmetry": "A2u (∥ c)", "relative_intensity": 5, "raman_active": false, "kinetic_energy": "P 51%, F 26%, Mn 21%", "motion": "stretches Mn–P"}]}, "ground_state": {"method": "r²SCAN", "program": "dft", "energy_above_hull_meV_per_atom": 0, "magnetic_order": "antiferromagnetic"}, "notes_on_the_results": {"notes": ["The Born charges, as means over directions and each element's atoms, are 2.96 for Ba, 1.07 for Mn, −2.29 for P and −1.75 for F.", "The remaining notes are on the crystal's structure and ground state.", "Without a U, the gap in r²SCAN of a compound with moments on an open d shell can be several times too narrow."]}, "run_times": {"this_property": ["r²SCAN finite-difference Γ-point phonons with their ground state (8 atoms, 128 k-points, spin-polarised): 3.0 min on 16 vCPUs (AMD EPYC).", "r²SCAN single point with Berry-phase polarisation, 7 runs (8 atoms, 324 k-points, spin-polarised): 85 s to 3.7 min each on 4 vCPUs (AMD EPYC), summing to 17 min.", "r²SCAN single point with Berry-phase polarisation, 4 runs (8 atoms, 324 k-points, spin-polarised): 50 to 67 s each on 16 vCPUs (AMD EPYC), summing to 4.0 min.", "HSE06 single point (8 atoms, 64 k-points, spin-polarised): 33 s on 16 vCPUs (AMD EPYC).", "HSE06 DFPT permittivity and Born charges with their ground state (8 atoms, 64 k-points, 240-point k-mesh for the field's response in a reduced basis, 3×3×3 k-mesh for the exact exchange in that response, spin-polarised): 22 min on 32 vCPUs (AMD EPYC).", "Together these used 15 vCPU-hours."]}}